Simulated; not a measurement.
{"formula": "PrMnO3", "space_group": "Pnma", "property": "magnetic ground state among collinear orders", "method": {"name": "r²SCAN+U (U = 1.7 eV on Mn)", "program": "our DFT code", "known_error": "On oxides and halides with a U in our tests, it told rightly whether a magnet has a net moment or is an antiferromagnet in 158 of 184, missed measured ordered moments by 0.3 μB on average, and gave an order to 10 of 11 that really have none. Its competing phases and elements may have used one too. Put on one zero, their energies agreed within 0.13 meV per atom in nine of ten, but about one magnetic run in fifty ended in another state."}, "notes": ["The moments are spins alone, and a site's is that within a sphere whose radius is about 0.4 of its atom's shortest bond.", "A label such as O2 counts that element's sites, in the structure's order.", "The polarisation is averaged over about 0.1 eV.", "Pr is calculated as trivalent, with its 4f electrons held in the core, so their moment and levels are left out. Its PAW file is pslibrary's, regenerated with an added f projector that was set by agreement with VASP."], "caution": "Some of these results are doubtful; see the notes after them.", "structure": {"cell": {"a": 5.818, "b": 7.658, "c": 5.483}, "sites": [["Pr", "4c", 0.0642, 0.25, 0.4872], ["Mn", "4a", 0, 0, 0], ["O", "4c", 0.4807, 0.25, 0.5845], ["O", "8d", 0.1887, 0.5432, 0.7189]], "relaxed_in": "r²SCAN+U (U = 1.7 eV on Mn)", "starting_structure": "a measured one from the Crystallography Open Database"}, "values": {"magnetic_order_without_4f_moments": "ferromagnetic", "kind_of_order_is_decided_in_this_method": false, "net_moment_without_4f_moments_μB_per_formula_unit": 4.0, "magnetisation_without_4f_moments_T": 0.76, "site_moments_without_4f_moments_μB": {"Mn": 3.37, "O2": 0.03}, "spin_polarisation_at_fermi_level_percent_without_4f_moments": 100, "whole_band_gap_of_the_insulating_spin_eV": 4.07, "list_of_orders": [{"order": "parallel spins", "energy_meV_per_magnetic_atom": 0}, {"order": "spins opposed in half of the Mn–Mn pairs at 3.83 Å, none at 4.00 Å and none at 5.48 Å", "energy_meV_per_magnetic_atom": 4.4}, {"order": "spins opposed in all of the Mn–Mn pairs at 3.83 Å, none at 4.00 Å and none at 5.48 Å", "energy_meV_per_magnetic_atom": 7.8}, {"order": "spins opposed in none of the Mn–Mn pairs at 3.83 Å, 1/4 at 4.00 Å and half at 5.48 Å", "energy_meV_per_magnetic_atom": 16.2}, {"order": "spins opposed in all of the Mn–Mn pairs at 3.83 Å, all at 4.00 Å and none at 5.48 Å", "energy_meV_per_magnetic_atom": 89}]}, "measured": ["The measured magnetic order of its Mn atoms is antiferromagnetic, in an A-type pattern, at low temperature (quoted by Mansouri et al., Scientific Reports, 2017).", "A real order can be non-collinear, or repeat over a longer distance than any of the few arrangements that are calculated."], "ground_state": {"method": "r²SCAN+U", "program": "our DFT code", "energy_above_hull_meV_per_atom": 0}, "notes_on_the_results": {"notes": ["By their coarse meshes of k-points, the list's energies can be several meV off.", "The magnetic order is undecided, since the lowest states are too close to rank with confidence. One of them has opposed spins and no net moment, and the values are for another. The pairs that O bridges at over 140° are Mn–O–Mn at 3.83 Å (152°) and 4.00 Å (152°).", "This is the lowest state found from 18 collinear starts. The list's distances and energies, per Mn, are from rougher runs with fewer k-points, on the structure relaxed from parallel spins. With the two compared states relaxed and with the full k-points, the best other state of short period lies 6.6 meV per Mn higher. An order that turns over less often, as with two layers up and two down, lies closer to parallel spins, at +4.0 meV per Mn with the full k-points, but isn't counted as the best other state. The gap depends on the order: in r²SCAN+U and on the same k-points, another state, with opposed spins and no net moment, has a gap of 0.74 eV. The list leaves out further states, from +32 up.", "The electrons with a U may settle in several states, and this is the lowest that a search found in this cell.", "It is a half-metal, with its gap in the minority spin.", "The crystal comes out as a metal with its U, which suits insulators: a U favours moments, and an order of charges or orbitals that would open a gap can be missed."]}}